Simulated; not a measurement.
{"formula": "Ir2Ga13", "space_group": "P-1", "property": "relaxed structure and formation energy", "method": {"name": "r²SCAN", "program": "dft", "known_error": "On alloys and other crystals with few anions or none in our tests, it missed measured formation enthalpies by 0.05 eV per atom and volumes by 1.5% on average. Its competing phases and elements may have used any of our builds. Put on one zero, their energies agreed within 0.13 meV per atom in nine of ten, but about one magnetic run in fifty ended in another state."}, "notes": ["DFT took every step of the relaxation. No distortion of lower symmetry was looked for, except any that an order of spins or orbitals brings, so the crystal may be unstable against one.", "The values with spin–orbit coupling rest on a further run, with no atom moved. All the others leave it out.", "The hull is built from a list of measured and predicted phases of these elements, in the same method. Most of those were relaxed by a learned potential and then loosely by DFT, which in a few left the potential's cell as it was.", "In our tests the cohesive energies of 22 transition metals missed by 0.4 eV per atom on average, and a compound carries its elements' errors in proportion.", "The states at the Fermi level are averaged over about 0.1 eV.", "A label such as Ga1 counts that element's sites, in the structure's order.", "The formation energy is relative to fcc Ir and α-Ga.", "Our list of phases has no other structure of this formula, so none was compared."], "caution": "Some of these results are doubtful; see the notes after them.", "values": {"formation_energy_eV_per_atom": -0.143, "energy_above_hull_meV_per_atom": 92, "cohesive_energy_eV_per_atom": 3.55, "band_gap_eV": 0.0, "states_at_fermi_level_per_eV_per_atom": 0.22, "unenhanced_sommerfeld_coefficient_mJ_per_K2_per_mol_of_atoms": 0.53, "density_g_per_cm3": 8.16, "volume_Å3_per_atom": 17.51, "magnetic_order": "none", "formation_energy_with_spin_orbit_eV_per_atom": -0.138, "band_gap_with_spin_orbit_eV": 0.0, "states_at_fermi_level_with_spin_orbit_per_eV_per_atom": 0.22, "dimensions_of_bonding": 3, "is_polar": false, "nearest_neighbours_Å": {"Ir–Ga": 2.46, "Ga–Ga": 2.53}, "neighbours": {"Ir": "9 Ga (8 at 2.46 to 2.67 and 1 at 3.09 Å)", "Ga1": "2 Ir at 2.46 Å and 8 Ga (4 at 2.68 to 2.80 and 4 at 3.23 to 3.27 Å)", "Ga2 and Ga6": "2 Ir at 2.52 to 2.67 Å and 6 Ga at 2.53 to 2.95 Å", "Ga3": "2 Ir at 2.62 and 3.09 Å and 8 Ga at 2.73 to 3.09 Å", "Ga4": "10 Ga at 2.59 to 3.31 Å", "Ga5": "1 Ir at 2.51 Å and 8 Ga at 2.53 to 3.28 Å", "Ga7": "1 Ir at 2.57 Å and 8 Ga (7 at 2.64 to 2.88 and 1 at 3.27 Å)"}, "lowest_mixture_of_other_formulas": [{"formula": "Ir3Ga16", "space_group": "Ccce", "share_of_atoms": 0.844, "formation_energy_eV_per_atom": -0.278, "structure_is_by_analogy": true}, {"formula": "Ga", "share_of_atoms": 0.156}], "energy_above_that_mixture_meV_per_atom": 92, "lower_form_from_a_second_start": {"space_group": "P-1", "cell": {"a": 5.666, "b": 6.619, "c": 7.341, "alpha": 76.66, "beta": 85.01, "gamma": 90.06}, "sites": [["Ir", "2i", 0.2307, 0.067, 0.6973], ["Ga", "1a", 0, 0, 0], ["Ga", "2i", 0.0816, 0.1768, 0.3664], ["Ga", "2i", 0.0654, 0.6417, 0.3497], ["Ga", "2i", 0.1968, 0.4705, 0.0773], ["Ga", "2i", 0.4268, 0.3943, 0.747], ["Ga", "2i", 0.4249, 0.7789, 0.549], ["Ga", "2i", 0.4566, 0.8047, 0.9107]]}}, "structure": {"cell": {"a": 5.301, "b": 6.611, "c": 7.811, "alpha": 75.69, "beta": 82.16, "gamma": 89.42}, "sites": [["Ir", "2i", 0.2029, 0.0867, 0.6869], ["Ga", "1a", 0, 0, 0], ["Ga", "2i", 0.0385, 0.2059, 0.3877], ["Ga", "2i", 0.2597, 0.7714, 0.271], ["Ga", "2i", 0.2311, 0.4654, 0.0944], ["Ga", "2i", 0.249, 0.437, 0.7517], ["Ga", "2i", 0.4597, 0.7816, 0.5775], ["Ga", "2i", 0.4578, 0.849, 0.9108]], "relaxed_in": "r²SCAN", "before_relaxation": {"source": "a calculated one from the Alexandria database", "space_group": "P-1", "cell": {"a": 5.544, "b": 6.659, "c": 7.846, "alpha": 75.24, "beta": 80.91, "gamma": 88.23}, "sites": [["Ir", "2i", 0.1955, 0.081, 0.6831], ["Ga", "1a", 0, 0, 0], ["Ga", "2i", 0.0641, 0.2014, 0.3737], ["Ga", "2i", 0.219, 0.7306, 0.2849], ["Ga", "2i", 0.226, 0.4696, 0.0775], ["Ga", "2i", 0.2801, 0.4271, 0.741], ["Ga", "2i", 0.446, 0.7853, 0.564], ["Ga", "2i", 0.4662, 0.8611, 0.9017]]}}, "notes_on_the_results": {"notes": ["Started from a learned potential's guess instead, DFT relaxes the crystal into another form, with space group P-1 and 17.79 Å³ per atom, which is 15 meV per atom lower, and which the energy above the hull doesn't count.", "Neighbours in that form: Ir has 8 Ga at 2.43 to 2.61 Å. Ga1 has 2 Ir at 2.43 Å (180° apart) and 6 Ga (2 at 2.98, 2 at 3.12 and 2 at 3.24 Å). Ga2 has 2 Ir at 2.54 and 2.59 Å and 8 Ga at 2.56 to 3.24 Å. Ga3 and Ga7 have 1 Ir at 2.49 to 2.54 Å and 8 Ga at 2.57 to 3.22 Å. Ga4 has 7 Ga at 2.56 to 2.83 Å. Ga5 has 1 Ir at 2.55 Å and 7 Ga at 2.62 to 2.96 Å. Ga6 has 2 Ir at 2.58 and 2.61 Å and 7 Ga at 2.62 to 2.95 Å.", "The other values and the later notes are of the crystal, and not of that form.", "No lower state came from starting with parallel or opposed spins."]}, "run_times": {"relaxation_and_ground_state": ["The learned potential PET-MAD, first guess at the structure, which DFT may not use (15 atoms): 16 s on 4 vCPUs (Intel Xeon).", "r²SCAN single point (15 atoms, 36 k-points, spin-polarised): 38 s on 4 vCPUs (Intel Xeon).", "r²SCAN single point, 14 runs: from 6 s (15 atoms, 36 k-points, spin-polarised) to 55 s (30 atoms, 72 k-points, spin-polarised, light settings) on 16 vCPUs, summing to 7.0 min.", "r²SCAN relaxation, 6 runs (15 atoms): from 19 s (60 k-points, 8 steps) to 1.8 min (360 k-points, 8 steps) on 16 vCPUs (Intel Xeon), summing to 6.7 min.", "r²SCAN single point with band energies (15 atoms, 180 k-points, bands at 474 k-points): 52 s on 16 vCPUs (Intel Xeon).", "r²SCAN single point with density of states (15 atoms, 84 k-points, 672-point k-mesh for the density of states): 34 s on 16 vCPUs (Intel Xeon).", "r²SCAN+SOC single point with density of states (15 atoms, 84 k-points, 672-point k-mesh for the density of states): 1.9 min on 16 vCPUs (Intel Xeon).", "Together these used 4.6 vCPU-hours."]}}